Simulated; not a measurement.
{"formula": "LaAu2O4", "space_group": "I4_1/a", "property": "magnetic ground state among collinear orders", "method": {"name": "r²SCAN", "program": "dft", "known_error": "On insulators without a U in our tests, it told rightly whether a magnet has a net moment or is an antiferromagnet in 124 of 135, missed measured ordered moments by 0.4 μB on average, and gave an order to 9 of 22 that really have none. Its competing phases and elements may have used any of our builds. Put on one zero, their energies agreed within 0.13 meV per atom in nine of ten, but about one magnetic run in fifty ended in another state."}, "notes": ["The moments are spins alone, and a site's is that within a sphere whose radius is about 0.4 of its atom's shortest bond.", "The values with spin–orbit coupling rest on a further run, with no atom moved and the spins started along c. All the others leave it out."], "caution": "Some of these results are doubtful; see the notes after them.", "structure": {"origin_choice": 2, "cell": {"a": 6.181, "c": 10.34}, "sites": [["La", "4a", 0, 0.25, 0.125], ["Au", "8d", 0, 0, 0.5], ["O", "16f", 0.1539, 0.0516, 0.3233]], "relaxed_in": "r²SCAN", "starting_structure": "a calculated one from the Alexandria database"}, "values": {"magnetic_order": "antiferromagnetic", "kind_of_order_is_decided_in_this_method": true, "net_moment_μB_per_formula_unit": 0.0, "site_moments_μB": {"Au": [0.44, -0.44, 0.0], "O": [0.11, -0.11]}, "with_spin_orbit": {"sizes_of_spin_moments_μB": {"Au": {"from": 0.01, "to": 0.43}}}, "without_it_on_the_same_k_points": {"sizes_of_spin_moments_μB": {"Au": {"from": 0.0, "to": 0.44}}}, "list_of_orders_from_another_structure_or_filling": [{"order": "parallel spins", "energy_meV_per_magnetic_atom": 0}, {"order": "spins opposed in half of the Au–Au pairs at 3.08 Å and 1/4 at 3.39 Å", "energy_meV_per_magnetic_atom": 15.7}, {"order": "the ground state's order (spins opposed in all of the Au–Au pairs at 3.08 Å)", "energy_meV_per_magnetic_atom": 18.5}, {"order": "spins opposed in all of the Au–Au pairs at 3.08 Å and half at 3.39 Å", "energy_meV_per_magnetic_atom": 22}]}, "ground_state": {"method": "r²SCAN", "program": "dft", "energy_above_hull_meV_per_atom": 56}, "notes_on_the_results": {"notes": ["By their coarse meshes of k-points, the list's energies can be several meV off.", "The runs in the list of orders had another structure, spin state or filling of the orbitals than the ground state, so their energies don't measure the coupling of its spins.", "Spins are opposed in all of the Au–Au pairs at 3.09 Å. The spins form alternating (101) layers, 2.7 Å apart.", "This is the lowest state found from nine collinear starts. The list's distances and energies, per magnetic atom, are from rougher runs with fewer k-points, on the structure to which parallel spins first relaxed. With the two compared states relaxed and with the full k-points, this state lies 5.5 meV per magnetic atom below parallel spins. The list leaves out further states, from +44 up. The atoms that count as magnetic here are half of the Au.", "Parallel spins gain 117 meV per magnetic atom when they are relaxed from this order's own structure. The comparison of the orders is with that state.", "In its magnetic order, a distortion strains the crystal by up to 2.1% and shifts atoms by up to 0.08 Å, which is averaged out in the structure that is given. Before that averaging, half of Au has 4 O (2 at 2.01 and 2 at 2.02 Å) and half has 4 O (2 at 2.15 and 2 at 2.19 Å).", "Without a U, the gap in r²SCAN of a compound with moments on an open d shell can be several times too narrow."]}}